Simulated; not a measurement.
{"formula": "ScFeRh2", "space_group": "Fm-3m", "property": "magnetic ground state among collinear orders", "method": {"name": "r²SCAN", "program": "dft", "known_error": "On metals of V to Ni other than oxides and halides in our tests, it told rightly whether a magnet has a net moment or is an antiferromagnet in 82 of 96, made strong magnets' net moments 14% too large on average, and gave moments to 13 of 22 that have no magnetic order. Its competing phases and elements may have used any of our builds. Put on one zero, their energies agreed within 0.13 meV per atom in nine of ten, but about one magnetic run in fifty ended in another state."}, "notes": ["The moments are spins alone, and a site's is that within a sphere whose radius is about 0.4 of its atom's shortest bond.", "Moments that are too large can reverse the polarisation's sign, as they do in iron.", "r²SCAN puts the magnetic metals Cr, Fe and Co too low in energy beside many of their compounds, so one that has been made can seem unstable, most of all where that element is among its competing phases.", "In our tests r²SCAN made most magnetic metals' net moments too large, a few by over half. A weak moment can be several times too large, and even a large one may not be real."], "caution": "Some of these results are doubtful; see the notes after them.", "structure": {"cell": {"a": 6.194}, "sites": [["Sc", "4a", 0, 0, 0], ["Fe", "4b", 0.5, 0.5, 0.5], ["Rh", "8c", 0.25, 0.25, 0.25]], "relaxed_in": "r²SCAN", "starting_structure": "a calculated one from the Alexandria database"}, "values": {"magnetic_order": "ferromagnetic", "kind_of_order_is_decided_in_this_method": true, "net_moment_μB_per_formula_unit": 4.58, "magnetisation_T": 0.9, "site_moments_μB": {"Sc": -0.05, "Fe": 3.53, "Rh": 0.65}, "spin_polarisation_at_fermi_level_percent": -57, "list_of_orders": [{"order": "parallel spins", "energy_meV_per_magnetic_atom": 0}, {"order": "spins opposed in 1/4 of the Fe–Fe pairs at 4.38 Å and half at 6.19 Å", "energy_meV_per_magnetic_atom": 70}, {"order": "spins opposed in 2/3 of the Fe–Fe pairs at 4.38 Å and none at 6.19 Å", "energy_meV_per_magnetic_atom": 125}, {"order": "spins opposed in 2/3 of the Fe–Fe pairs at 4.38 Å and 1/3 at 6.19 Å", "energy_meV_per_magnetic_atom": 145}]}, "ground_state": {"method": "r²SCAN", "program": "dft", "energy_above_hull_meV_per_atom": 41}, "notes_on_the_results": {"notes": ["By their coarse meshes of k-points, the list's energies can be several meV off.", "The polarisation is averaged over about 0.1 eV, and is negative since it favours the minority spin.", "This is the lowest state found from seven collinear starts. The list's distances and energies, per Fe, are from rougher runs with fewer k-points, on the structure relaxed from parallel spins. With the two compared states relaxed and with the full k-points, the best other state of short period (spins opposed in 2/3 of the pairs at 4.38 Å and none at 6.19 Å) lies 123 meV per Fe higher. An order that turns over less often, as with two layers up and two down, or unevenly, as with one spin in four, lies closer to parallel spins, at +62 meV per Fe with the full k-points, but isn't counted as the best other state. The list leaves out further states, from +156 up."]}}